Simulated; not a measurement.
{"fragment": "CH3CHOH", "formula": "C2H5O", "face": "Pt(111)", "about": "Part of a network of reactions for the thermal atomic layer deposition of Pt on itself. The slab was cut from the crystal at rev-vdW-DF2's lattice (a = 3.954 Å), and is 6.8 Å thick, with its lowest 50% of atoms held. In rev-vdW-DF2's tests of this slab with Cl, CO and an adatom, a finer k-mesh than the energies' moved an energy of adsorption by up to 0.02 eV (1.5%), a wider cell (where the site was the same) by 0.03 eV (1.7%), and more held layers by 0.04 eV (2.7%), where the percentages are of those energies' mean size.", "method": "Plane-wave PAW DFT. rev-vdW-DF2 made the structures and vibrations, from starts that learned potentials proposed, and r²SCAN+rVV10, optB88-vdW and RPBE are single points on those structures. optB88-vdW is close kin to rev-vdW-DF2, so their agreement shows little, and RPBE has no dispersion, so it binds large fragments too weakly. A star marks what is adsorbed. Each fragment is alone in its cell on a clean face, where a film that grows is crowded and rough. Energies are electronic, with no zero-point energy unless they say so. The slab is Pt76, with its lowest 38 atoms held, in a cell of 1.29 nm² by 25 Å, with a dipole correction. Its k-mesh is 2×2 shifted for structures and 3×3 shifted for energies, which are extrapolated from a Gaussian smearing of 0.2 eV. Each energy had a search for lower electronic states. rev-vdW-DF2's also tested for a magnet, and the other methods have spin only where it found one. Free molecules and solids were relaxed in rev-vdW-DF2 too, in cells and meshes of their own, and each method has one cutoff for them and the slab. Atoms count as bonded within 1.22 times the sum of their covalent radii plus 0.1 Å, and hollows of different stacking aren't told apart. Wavenumbers are with the slab held still, so by the reduced mass the stretch of a bond to one of its atoms is too low, by up to about half where that atom is much the lighter.", "search": "The learned potential PET-MAD relaxed 112 starts, which were made by docking it at random sites. It then tried 64 changes to the lowest. Another learned potential relaxed 144 more starts. DFT relaxed 5 of the proposed structures.", "known_errors": ["Against 9 binding energies of H, O and small molecules on Ru, Rh and Ir, derived from measurements, the mean absolute error was 0.33 eV (29% of the mean size) in rev-vdW-DF2, 0.49 (43%) in r²SCAN+rVV10, 0.33 (29%) in optB88-vdW and 0.29 (25%) in RPBE. In rev-vdW-DF2, all of them were too strong. RPBE's error is mostly that of NH₃ and two alkanes, which it binds too weakly or not at all. In rev-vdW-DF2, 7 differences between them of over 0.2 eV (0.61 on average) were 25% off, and 100% had the right sign. So rev-vdW-DF2 missed our pass mark (0.2 eV and 25%, with differences under 50% off and 85% right in sign). Trends between faces are barely tested. No measured case had a halogen, a precursor or a large ligand, or was on Mo or a compound.", "A random 75 early fragments were searched again, about three times as hard and from another seed. In rev-vdW-DF2 that found a state over 0.1 eV lower (3% of a mean formation energy) in 6 of them, by at most 0.8 eV. The larger ones among them had had about 50 to 65 starts on PET-MAD, where later ones have 112."], "first_starts_that_became_something_else_on_PET-MAD": {"CH3CHO* + H*": 5}, "formation_energy_eV": {"reaction": "2 CH4(g) + H2O(g) → CH3CHOH* + 2.5 H2(g)", "rev-vdW-DF2": 1.15, "r²SCAN+rVV10": 1.17, "optB88-vdW": 1.1, "RPBE": 2.23, "range": "1.13 eV, 80% of their mean size (0.07 eV without RPBE)", "signs": "agree"}, "in_rev-vdW-DF2": {"bonded": "C to 1 Pt", "bonds_to_the_slab_Å": {"C5–Pt(s)": [2.13]}, "own_bonds_Å": {"C1–H2": 1.1, "C1–H3": 1.1, "C1–H4": 1.1, "C1–C5": 1.5, "C5–H6": 1.1, "C5–O7": 1.38, "O7–H8": 0.98}, "bader_charge_e": 0.17, "bader_charges_e": {"C1": 0.03, "H2": 0.02, "H3": 0.03, "H4": 0.03, "C5": 0.49, "H6": 0.05, "O7": -1.03, "H8": 0.55}, "work_function_eV": {"clean": 5.95, "with_it": 5.53}, "d_band_centre_of_the_bonded_atoms_when_clean_eV": -2.18, "largest_move_of_a_slab_atom_Å": 0.22, "wavenumbers_cm-1": "49 55 78 218 238 244 443 473 511 875 903 1000 1054 1147 1228 1332 1369 1404 1412 2905 2916 2983 3011 3443", "poses_and_their_eV_above_it_on_the_structures_mesh": [["C to 1 Pt", 0.0], ["C to 1 Pt", 0.03]], "structure_Å": "C1 0.00 0.00 3.01; H2 0.58 0.88 2.69; H3 0.10 -0.11 4.10; H4 -1.06 0.17 2.78; C5 0.50 -1.25 2.34; H6 1.58 -1.43 2.49; O7 -0.27 -2.33 2.74; H8 0.13 -3.16 2.40; Pt(s) 0.51 -1.14 0.22"}, "run_times": ["a search for a fragment's poses with the learned potential PET-MAD (84 atoms): 477 s on 16 vCPUs (Intel Xeon).", "relaxations with a learned potential, and not DFT (84 atoms): 20 s on one shared H100.", "rev-vdW-DF2 relaxation of a slab, 6 runs (76 to 84 atoms): 85 to 293 s each on 16 vCPUs (AMD EPYC, Intel Xeon).", "rev-vdW-DF2 single point on a slab, with a search for lower electronic states, 3 runs (76 to 84 atoms): 26 to 482 s each on 16 vCPUs (AMD EPYC).", "r²SCAN+rVV10 single point on a slab, with a search for lower electronic states, 2 runs (76 to 84 atoms): 201 to 863 s each on 16 vCPUs (AMD EPYC, Intel Xeon).", "optB88-vdW single point on a slab, with a search for lower electronic states, 2 runs (76 to 84 atoms): 95 to 106 s each on 16 vCPUs (AMD EPYC, Intel Xeon).", "RPBE single point on a slab, with a search for lower electronic states, 2 runs (76 to 84 atoms): 84 to 88 s each on 16 vCPUs (AMD EPYC, Intel Xeon).", "rev-vdW-DF2 force constants of an adsorbate by finite differences in the DFT code, 2 runs (84 atoms): 607 to 791 s each on 16 vCPUs (AMD EPYC)."]}